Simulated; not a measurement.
{"formula": "CaInP", "space_group": "P3m1", "property": "spin–orbit splittings at the band edges", "method": {"name": "r²SCAN with spin–orbit coupling", "program": "dft", "known_error": "In our tests on 11 semiconductors with no atom heavier than tellurium, r²SCAN's split-off energies were typically 5% under the measured ones (in Carrier and Wei, arXiv:cond-mat/0403409), while its gaps are usually too narrow, and its spin splittings have had only one test against measurement (Sakano et al., arXiv:1205.3005)."}, "notes": ["The bands, and so the gap, were made self-consistent with spin–orbit coupling, with no atom moved.", "Coordinates of k are in the reciprocal axes of the conventional cell."], "caution": "The crystal's structure or ground state is in some doubt; see the notes after the results.", "values": {"r²SCAN_gap_without_the_coupling_eV": 0.74, "r²SCAN_gap_with_the_coupling_eV": 0.73, "valence_top_at": "A", "conduction_bottom_at": "near k = (0.42, 0, 0.14)", "valence_spin_splitting_meV": 0, "valence_spin_splitting_coefficient_α_eV_Å": 0.12, "conduction_spin_splitting_meV": 34}, "structure": {"cell": {"a": 4.037, "c": 5.443}, "sites": [["Ca", "1a", 0, 0, 0], ["In", "1b", "1/3", "2/3", 0.4602], ["P", "1c", "2/3", "1/3", 0.7043]], "relaxed_in": "r²SCAN+rVV10", "starting_structure": "a calculated one from the Alexandria database"}, "ground_state": {"method": "r²SCAN+rVV10", "program": "dft", "energy_above_hull_meV_per_atom": 109, "magnetic_order": "none"}, "notes_on_the_results": {"notes": ["Without the coupling, neither edge is a threefold level that lies clear of the other bands, so no split-off energy is given.", "Spins at the valence edge: the band's two branches lie within 1 meV of each other. Near A they part by 2αk, with a linear coefficient α of 0.12 eV Å across [0 0 1] and next to nothing along it. The spins circle round the point at right angles to k, in Rashba's pattern. Their component along any one axis makes up at most 50% of their squared length, with each direction of k weighted by its splitting squared. Rashba's pattern makes up 100% of the spins' squared length, with the same weights.", "Spins at the conduction edge: the band's two branches lie 34 meV apart. The edge is a valley away from the k-points at which time reversal makes them meet, so it has no linear coefficient. Of such points the band comes nearest to the edge at M, 138 meV higher, near which its branches part by 2αk, with α of 0.13 eV Å along [2 1 −3], 0.05 along [0 1 0], and next to nothing at right angles to both.", "The remaining notes are on the crystal's structure and ground state.", "At its size, the gap in r²SCAN+rVV10 is typically 20 to 40% too narrow, by our tests, and can be under half the real one."]}, "run_times": {"this_property": ["r²SCAN single point, 2 runs (3 atoms): 6 s (486 k-points) and 7 s (144 k-points) on 4 vCPUs (Intel Xeon).", "r²SCAN single point with band energies, 3 runs (3 atoms, 288 k-points): from 5 s (bands at 33 k-points) to 13 s (bands at 209 k-points) on 4 vCPUs (Intel Xeon), summing to 23 s.", "r²SCAN+SOC single point with band energies (3 atoms, 240 k-points, with a search for the band edges over many further k-points): 15 s on 4 vCPUs (Intel Xeon).", "Together these used 3.4 vCPU-minutes."]}}